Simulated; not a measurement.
{"formula": "CuRhS2", "space_group": "R-3m", "property": "Seebeck coefficient against doping and temperature", "of": {"carriers": "electrons"}, "method": {"name": "Boltzmann equation at a constant relaxation time, on r²SCAN's bands with spin–orbit coupling", "program": "The DFT code and BoltzTraP2 26.3.1", "known_error": "In our tests on 18 doped crystals with gaps under 1 eV in r²SCAN, it missed 76 measured coefficients by 24 μV/K in the median, and nine in ten by under 100."}, "notes": ["BoltzTraP2 interpolated the bands from 529 k-points that symmetry leaves distinct, and misses further points near the edges by about 1 meV.", "Each mass is that of one parabolic band with as many electrons and the same conductivity or Seebeck coefficient. Those are of the electrons alone, and count the undoped crystal's own among them.", "The values without an axis are for grains of all orientations side by side.", "While one sign of carrier conducts, the coefficient depends on how the relaxation time changes with energy, and not on its length. The second set of values has scattering in proportion to the density of states, which in doped crystals missed measurements by more, nearly always falling short, and sometimes had the wrong sign.", "Doping only moves the Fermi level in the static crystal's bands, which is crude at 10²¹ per cm³. Phonon drag and polarons are left out, and whether the crystal can be so doped or so heated isn't calculated.", "The remaining notes are on the crystal's structure and ground state.", "r²SCAN puts Cu's and Ag's filled d levels too high, so such a compound's gap is typically 0.6 to 1.1 eV too narrow, and can close."], "caution": "Some of these results are doubtful; see the notes after them.", "structure": {"cell": {"a": 3.55, "c": 19.954}, "sites": [["Cu", "3a", 0, 0, 0], ["Rh", "3b", 0, 0, 0.5], ["S", "6c", 0, 0, 0.1068]], "relaxed_in": "r²SCAN", "starting_structure": "a calculated one from the Alexandria database"}, "values": {"net_doping_per_cm3": [1e+18, 1e+19, 1e+20, 1e+21], "seebeck_coefficient_microvolt_per_K": {"300 K": [-519, -323, -144, -42], "600 K": [-612, -417, -227, -88], "900 K": [-402, -464, -286, -129]}, "seebeck_coefficient_with_scattering_by_density_of_states_microvolt_per_K": {"300 K": [-466, -272, -103, -13], "600 K": [-556, -359, -171, -28], "900 K": [-492, -406, -217, -54]}, "seebeck_coefficient_by_axis_microvolt_per_K": {"a": {"300 K": [-520, -323, -144, -42], "600 K": [-613, -418, -227, -89], "900 K": [-442, -469, -288, -132]}, "c": {"300 K": [-519, -323, -144, -42], "600 K": [-611, -416, -226, -85], "900 K": [-341, -457, -283, -123]}}, "conductivity_over_relaxation_time_1e18_per_ohm_m_s": {"300 K": [0.078, 0.78, 7.6, 64], "600 K": [0.073, 0.73, 7.2, 61], "900 K": [0.19, 0.7, 6.6, 58]}, "conductivity_over_relaxation_time_by_axis_1e18_per_ohm_m_s": {"a": {"300 K": [0.073, 0.72, 7.1, 60], "600 K": [0.068, 0.68, 6.7, 58], "900 K": [0.17, 0.66, 6.2, 55]}, "c": {"300 K": [0.089, 0.89, 8.6, 72], "600 K": [0.084, 0.83, 8.1, 69], "900 K": [0.23, 0.8, 7.5, 64]}}, "undoped_seebeck_coefficient_microvolt_per_K": {"600 K": -457, "900 K": -314}, "undoped_seebeck_coefficient_with_scattering_by_density_of_states_microvolt_per_K": {"600 K": -725, "900 K": -488}, "undoped_seebeck_coefficient_by_axis_microvolt_per_K": {"a": {"600 K": -533, "900 K": -370}, "c": {"600 K": -347, "900 K": -232}}, "undoped_conductivity_over_relaxation_time_1e18_per_ohm_m_s": {"600 K": 0.0055, "900 K": 0.16}, "undoped_conductivity_over_relaxation_time_by_axis_1e18_per_ohm_m_s": {"a": {"600 K": 0.0049, "900 K": 0.14}, "c": {"600 K": 0.0068, "900 K": 0.2}}, "undoped_carriers_of_each_sign_per_cm3": {"600 K": 5.9e+16, "900 K": 1.8e+18}, "fermi_level_above_the_conduction_band_bottom_eV": {"300 K": [-0.09, -0.03, 0.05, 0.26], "600 K": [-0.24, -0.12, 0.01, 0.24], "900 K": [-0.34, -0.23, -0.04, 0.21]}, "conductivity_mass_in_electron_masses": {"300 K": [0.36, 0.36, 0.37, 0.44], "600 K": [0.39, 0.39, 0.39, 0.46], "900 K": [0.42, 0.42, 0.42, 0.49]}, "seebeck_mass_in_electron_masses": {"300 K": [1.2, 1.2, 1.2, 1.4], "600 K": [1.3, 1.3, 1.3, 1.5], "900 K": [1.4, 1.4, 1.4, 1.7]}, "highest_power_factor_over_relaxation_time_1e10_W_per_m_K2_s": {"300 K": 16, "600 K": 47, "900 K": 96}, "doping_at_that_power_factor_per_cm3": {"300 K": 1e+20, "600 K": 1e+21, "900 K": 1e+21}, "seebeck_coefficient_at_that_power_factor_microvolt_per_K": {"300 K": -132, "600 K": -88, "900 K": -129}, "with_a_coefficient_of_at_least_100_microvolt_per_K": {"highest_power_factor_over_relaxation_time_1e10_W_per_m_K2_s": {"600 K": 46}, "doping_at_that_power_factor_per_cm3": {"600 K": 7e+20}, "seebeck_coefficient_at_that_power_factor_microvolt_per_K": {"600 K": -101}}, "gap_of_these_bands_eV": 0.88}, "ground_state": {"method": "r²SCAN", "program": "dft", "energy_above_hull_meV_per_atom": 47, "magnetic_order": "none"}, "notes_on_the_results": {"notes": ["The undoped crystal's own electrons and holes change the coefficient by 10 μV/K or more up to 10¹⁹ per cm³ at 900 K, and the second set's often at heavier doping and lower temperature too. Those values hang on the gap, and on giving electrons and holes the same relaxation time. r²SCAN usually makes a gap too narrow. HSE06 gives these bands a gap of 1.65 eV.", "The bands have a gap of 0.88 eV, against a gap of 0.89 eV without spin–orbit coupling.", "Within 0.3 eV of their bottom, the conduction bands have minima at a point near k = (0, 0.29, 0.91) (6 valleys). Here k is in the reciprocal axes of the conventional cell. Valleys with a barrier of under 15 meV between them count as one.", "The undoped values hang on the gap, and the coefficient above all on the assumption that electrons and holes have the same relaxation time. At 600 K they hold only for a perfect crystal, since a real one's defects can outnumber so few carriers. At 300 K the gap is too wide for the sums to give them.", "The highest power factor is sought among the dopings of 10¹⁷ to 10²¹ per cm³ that give the coefficient the carriers' own sign, and leave the Fermi level within 0.5 eV of the gap. At 600 and 900 K it is still rising at one of those limits. At 600 K its coefficient is under 100 μV/K in size, so the carriers' own conduction of heat would leave a poor thermoelectric."]}, "run_times": {"this_property": ["r²SCAN+SOC single point with band energies (4 atoms, 196 k-points, bands at 66 k-points): 15 s on 4 vCPUs (Intel Xeon).", "r²SCAN+SOC single point with band energies, 2 runs (4 atoms, 196 k-points): 12 s (bands at 261 k-points) and 14 s (bands at 242 k-points) on 16 vCPUs (Intel Xeon).", "BoltzTraP2, band interpolation and Boltzmann transport (4 atoms, 5 bands, 529 irreducible k-points): 9 s on 4 vCPUs (AMD EPYC).", "BoltzTraP2, band interpolation and search for valleys (4 atoms, 5 bands, 529 irreducible k-points): 7 s on 4 vCPUs (AMD EPYC).", "Together these used 9.0 vCPU-minutes."]}}